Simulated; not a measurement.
{"material": "amorphous SiO₂/largely crystalline HfO₂ with an oxide layer of 75% Zr and 25% Hg", "family": "dipole layers between amorphous silica and largely crystalline hafnia", "design": {"dopant": "Zr", "codopant": "Hg", "share": 25}, "added_cations_1e14_per_cm2": {"Hg": 1.81, "Zr": 5.44}, "method": "Learned potentials made this structure. NEP89 quenched the two films, and PET-MAD relaxed them, and then, with every mass set to 25 u, melted the middle of the stack at 5000 K, held it at 3200 K for 4.5 ps, cooled it to 1400 K in 9 ps and then to 100 K, and relaxed it. r²SCAN at 500 eV (PAW, Γ point, dipole correction) then relaxed it for up to 12 steps, towards 0.12 eV/Å. Atoms tagged 0 stayed where the potentials put them, and those tagged 2 moved as one body. The undoped stacks' and crystalline oxides' values were calculated beforehand in the DFT code, with the same PAW files. A threshold shift is the vacuum step of a blank, which is the same stack with a layer of HfO₂, less this stack's.", "check_against_measurements": "This method missed its check: for six elements, differences between mean shifts were 0.32 V off, where 0.25 was allowed and predicting no change gives 0.44. That supports a large change's direction, and not its size. The other quantities are unchecked. No measured shift was compared for Hg. No measured shift was compared for Zr.", "limits": "There is no silicon channel, gate metal or fixed charge, and the layer was put at the interface by hand. The potentials have no explicit long-range electrostatics. PET-MAD's energies favour large dipoles more than r²SCAN's do, so it probably exaggerates differences between layers. The slab's free faces can set its gap. The melt's height is fixed by an assumed volume for each oxide, which the added thickness mostly repeats.", "note": "This is one small glass. Its step scatters from glass to glass by 0.6 to 1.2 V, depending on the layer, so only the mean of many is a prediction. A state's shares are as the DFT code divides it among the atoms, and another division would give other shares.", "zero_of_the_shifts": "The blank only adds HfO₂ to HfO₂, which should shift nothing, yet its vacuum step lies 0.26 ± 0.05 V from that of the stack with no layer, for an unknown cause. So the zero of these shifts is unsure by about that much, and those from the blank were mostly more negative than the measured ones.", "threshold_shift_of_all_cells_V": {"mean": -0.465, "standard_error": 0.078, "cells": 104, "mean_from_the_stack_with_no_layer": -0.166}, "left_out_of_the_mean_because": "the gap was under 0.2 eV", "r2SCAN": {"vacuum_step_hafnia_less_silica_eV": -0.36, "slab_gap_eV": 0.071, "highest_filled_state_shares": {"O": 0.88, "Si": 0.0, "Hf": 0.04, "Hg": 0.06, "Zr": 0.02}, "lowest_empty_state_shares": {"O": 0.46, "Si": 0.02, "Hf": 0.01, "Hg": 0.5, "Zr": 0.01}, "threshold_shift_V": -0.656, "largest_force_left_eV_per_angstrom": 2.33, "dopants": {"Hg": {"effective_coordination_number": 2.0, "oxygen_bond_angstrom": 2.153, "share_of_its_oxygens_on_Si": 0.6, "share_of_its_oxygens_on_Hf": 0.0}, "Zr": {"effective_coordination_number": 4.96, "oxygen_bond_angstrom": 2.083, "share_of_its_oxygens_on_Si": 0.26, "share_of_its_oxygens_on_Hf": 0.61}}, "Si_O_Si_bridges": 43, "oxygens_on_one_Si": 10, "O_O_bonds": 0}, "structure_from_the_learned_potentials": {"cell_angstrom": [10.5, 10.5, 29.0], "elements": "O Si O O O Si Si Si Si O O Si O O O O Si O O O O O O Si O Si O O O O O Si O O O O Si O O Si O O Si O Si Si O O O Si Si Si Si O Si Si O Si O O O Si Si O O O O O O O O O O Hf O O O Hf Hf Hf O O O Hf O O O O Hf Hf Hf Hf O Hf Hf O O O O O Hf Hf O O O Hf Hf Hf O O O O O O O Hf O O O O O O O Hf O O Hf Hf Hf O O Hf O O O O Hf O O O O O O Hf O O Hg Zr O O O O O O O O O O Hg Zr Zr O O Zr Zr Zr", "tags": "1001110111111100000110001101011101111010101110000101000111010000011100012222111221212111111121221122212122212222111211122112121221112211221122121111111111111111111111", "positions_angstrom": [[4.684, 9.884, 11.851], [4.524, 10.298, 5.726], [1.972, 4.996, 6.272], [3.254, 10.458, 9.732], [10.224, 4.935, 12.402], [4.161, 2.786, 11.984], [3.104, 3.962, 6.842], [0.424, 6.0, 11.462], [5.813, 9.049, 11.061], [0.92, 8.658, 10.001], [7.548, 3.595, 13.255], [0.762, 8.878, 11.61], [3.167, 1.519, 11.865], [7.564, 3.354, 10.499], [4.598, 0.019, 7.364], [3.506, 0.895, 5.063], [0.924, 6.164, 6.738], [7.426, 4.479, 6.119], [9.435, 8.549, 8.436], [4.836, 1.93, 15.516], [7.298, 9.567, 11.312], [1.912, 10.171, 6.668], [0.801, 6.593, 8.307], [9.848, 1.529, 6.07], [0.822, 7.395, 12.276], [5.595, 6.12, 10.94], [3.828, 8.836, 5.502], [8.781, 4.154, 16.377], [4.62, 3.964, 6.175], [5.025, 6.746, 14.16], [3.638, 3.664, 10.741], [10.461, 7.596, 9.24], [3.237, 8.404, 8.021], [5.689, 2.234, 11.906], [5.504, 4.967, 12.045], [1.718, 5.409, 10.59], [3.275, 0.009, 11.376], [7.57, 10.186, 7.32], [6.773, 1.476, 17.776], [2.565, 8.672, 6.546], [9.898, 9.759, 11.865], [9.697, 3.078, 6.477], [7.265, 2.681, 11.95], [5.788, 7.555, 11.603], [5.45, 8.067, 14.996], [2.15, 1.126, 5.946], [9.974, 0.565, 7.384], [9.91, 5.659, 6.354], [6.497, 2.114, 6.707], [3.141, 4.955, 9.907], [7.138, 0.727, 6.136], [8.591, 10.5, 11.235], [8.919, 4.444, 6.825], [8.658, 4.427, 8.444], [4.135, 9.626, 8.649], [7.327, 4.468, 9.366], [5.442, 9.103, 9.459], [3.397, 2.375, 14.87], [6.092, 4.233, 8.322], [2.03, 9.748, 12.067], [2.488, 2.455, 6.842], [8.942, 10.105, 8.202], [6.124, 3.7, 6.778], [1.508, 7.546, 6.064], [8.492, 1.073, 5.291], [6.928, 5.875, 10.031], [8.822, 0.304, 9.65], [9.844, 6.598, 10.353], [3.309, 4.565, 8.308], [6.03, 0.002, 5.19], [0.724, 1.404, 5.213], [4.215, 6.151, 10.085], [3.62, 2.761, 22.119], [5.37, 3.878, 22.4], [0.123, 5.288, 21.918], [5.363, 5.248, 23.869], [1.845, 4.013, 20.353], [6.959, 0.263, 19.714], [7.312, 5.118, 19.888], [7.122, 1.294, 23.51], [7.12, 0.038, 21.928], [8.609, 1.358, 19.666], [1.869, 10.498, 23.882], [3.052, 10.224, 16.342], [7.117, 8.012, 22.111], [3.849, 6.83, 18.699], [1.919, 1.346, 19.642], [6.734, 8.821, 14.344], [2.017, 8.005, 18.703], [3.63, 0.299, 19.726], [0.236, 5.322, 19.649], [1.882, 2.695, 17.871], [3.608, 5.288, 21.919], [7.335, 5.631, 16.682], [8.873, 3.876, 22.403], [8.866, 5.251, 23.87], [1.986, 9.321, 20.237], [3.711, 3.737, 18.377], [8.875, 10.499, 23.88], [5.37, 10.499, 23.883], [5.367, 9.129, 22.41], [3.479, 5.128, 19.805], [3.617, 0.037, 21.926], [5.361, 9.204, 20.225], [0.122, 2.761, 22.121], [3.613, 6.54, 23.504], [1.87, 3.879, 22.407], [10.495, 0.485, 19.717], [0.122, 0.039, 21.922], [0.116, 8.013, 22.114], [5.374, 2.441, 23.93], [1.862, 7.692, 23.933], [8.985, 4.035, 20.237], [7.06, 4.023, 18.19], [5.287, 1.355, 19.944], [3.621, 1.292, 23.51], [3.735, 9.35, 18.176], [5.711, 4.45, 16.047], [10.342, 9.424, 14.924], [1.873, 2.441, 23.937], [5.368, 7.689, 23.932], [10.445, 9.503, 18.406], [8.654, 7.373, 16.764], [7.115, 6.542, 23.499], [1.324, 0.85, 16.768], [7.113, 5.287, 21.914], [5.438, 8.094, 18.386], [8.868, 9.129, 22.406], [0.122, 1.29, 23.51], [1.908, 8.504, 16.625], [6.768, 6.586, 18.628], [8.932, 8.136, 18.702], [7.124, 2.762, 22.116], [8.863, 7.691, 23.931], [8.962, 6.506, 19.865], [3.702, 1.241, 17.72], [1.866, 9.129, 22.407], [3.615, 8.012, 22.12], [10.322, 2.687, 14.353], [4.303, 9.171, 15.266], [1.867, 5.249, 23.88], [8.871, 2.442, 23.937], [8.789, 9.393, 20.348], [0.116, 6.543, 23.504], [10.434, 2.09, 18.361], [8.255, 1.372, 12.02], [0.556, 2.454, 10.014], [9.456, 4.467, 14.271], [3.878, 3.317, 13.54], [7.608, 5.728, 14.658], [2.559, 3.209, 15.96], [0.043, 6.04, 14.966], [7.159, 9.285, 18.283], [0.886, 4.429, 18.026], [8.957, 1.121, 16.204], [1.829, 6.513, 20.071], [5.38, 4.497, 20.344], [0.284, 7.039, 18.123], [7.678, 10.211, 15.425], [8.593, 2.515, 17.723], [5.873, 4.956, 14.036], [5.845, 7.448, 16.476], [2.566, 0.977, 14.59], [0.062, 7.676, 15.971], [0.272, 0.9, 15.116], [5.222, 2.734, 17.362]]}, "structure_after_r2SCAN": {"cell_angstrom": [10.5, 10.5, 29.0], "elements": "O Si O O O Si Si Si Si O O Si O O O O Si O O O O O O Si O Si O O O O O Si O O O O Si O O Si O O Si O Si Si O O O Si Si Si Si O Si Si O Si O O O Si Si O O O O O O O O O O Hf O O O Hf Hf Hf O O O Hf O O O O Hf Hf Hf Hf O Hf Hf O O O O O Hf Hf O O O Hf Hf Hf O O O O O O O Hf O O O O O O O Hf O O Hf Hf Hf O O Hf O O O O Hf O O O O O O Hf O O Hg Zr O O O O O O O O O O Hg Zr Zr O O Zr Zr Zr", "tags": "1001110111111100000110001101011101111010101110000101000111010000011100012222111221212111111121221122212122212222111211122112121221112211221122121111111111111111111111", "positions_angstrom": [[4.636, 9.883, 11.893], [4.524, 10.298, 5.726], [1.972, 4.996, 6.272], [3.271, 10.501, 9.724], [10.534, 4.936, 12.335], [4.287, 2.869, 12.035], [3.104, 3.962, 6.842], [0.619, 6.111, 11.406], [5.802, 9.11, 11.08], [0.956, 8.724, 9.978], [7.795, 3.63, 13.258], [0.79, 8.949, 11.584], [3.221, 1.624, 11.822], [7.593, 3.388, 10.508], [4.598, 0.019, 7.364], [3.506, 0.895, 5.063], [0.924, 6.164, 6.738], [7.426, 4.479, 6.119], [9.435, 8.549, 8.436], [5.255, 2.301, 15.492], [7.22, 9.769, 11.37], [1.912, 10.171, 6.668], [0.801, 6.593, 8.307], [9.848, 1.529, 6.07], [1.039, 7.462, 12.246], [5.704, 6.157, 11.004], [3.828, 8.836, 5.502], [9.275, 4.109, 16.302], [4.62, 3.964, 6.175], [5.586, 6.902, 14.213], [3.766, 3.732, 10.773], [10.509, 7.644, 9.222], [3.237, 8.404, 8.021], [5.804, 2.276, 11.993], [5.65, 5.026, 12.139], [1.837, 5.452, 10.518], [3.295, 0.087, 11.354], [7.57, 10.186, 7.32], [7.395, 1.64, 17.854], [2.565, 8.672, 6.546], [9.847, 9.67, 11.877], [9.697, 3.078, 6.477], [7.389, 2.724, 11.984], [5.885, 7.619, 11.609], [6.128, 8.175, 15.072], [2.15, 1.126, 5.946], [9.974, 0.565, 7.384], [9.91, 5.659, 6.354], [6.497, 2.114, 6.707], [3.279, 4.989, 9.881], [7.138, 0.727, 6.136], [8.609, 10.532, 11.248], [8.919, 4.444, 6.825], [8.658, 4.427, 8.444], [4.135, 9.626, 8.649], [7.328, 4.484, 9.358], [5.435, 9.134, 9.485], [3.718, 2.464, 14.958], [6.092, 4.233, 8.322], [1.955, 9.967, 12.029], [2.488, 2.455, 6.842], [8.942, 10.105, 8.202], [6.124, 3.7, 6.778], [1.508, 7.546, 6.064], [8.492, 1.073, 5.291], [6.991, 5.902, 10.029], [8.859, 0.287, 9.664], [9.937, 6.67, 10.399], [3.309, 4.565, 8.308], [6.03, 0.002, 5.19], [0.724, 1.404, 5.213], [4.343, 6.168, 10.108], [4.209, 2.714, 22.148], [5.959, 3.831, 22.429], [0.712, 5.241, 21.948], [5.952, 5.202, 23.898], [2.441, 3.974, 20.268], [7.576, 0.275, 19.801], [7.899, 5.169, 19.938], [7.712, 1.248, 23.539], [7.71, -0.009, 21.957], [9.238, 1.326, 19.766], [2.458, 10.452, 23.911], [3.631, 10.198, 16.432], [7.707, 7.965, 22.14], [4.484, 6.847, 18.766], [2.522, 1.294, 19.726], [7.487, 8.854, 14.491], [2.552, 7.985, 18.73], [4.241, 0.281, 19.821], [0.786, 5.282, 19.722], [2.415, 2.652, 18.068], [4.198, 5.242, 21.948], [7.833, 5.738, 16.739], [9.463, 3.83, 22.432], [9.456, 5.204, 23.899], [2.522, 9.303, 20.276], [4.227, 3.822, 18.326], [9.465, 10.452, 23.909], [5.96, 10.452, 23.912], [5.957, 9.082, 22.439], [4.107, 5.153, 19.845], [4.206, -0.01, 21.955], [5.953, 9.197, 20.252], [0.712, 2.715, 22.15], [4.203, 6.493, 23.533], [2.46, 3.832, 22.436], [11.108, 0.306, 19.809], [0.711, -0.008, 21.951], [0.706, 7.966, 22.143], [5.963, 2.395, 23.959], [2.452, 7.645, 23.963], [9.522, 3.999, 20.234], [7.677, 4.174, 18.188], [5.884, 1.351, 19.994], [4.211, 1.245, 23.539], [4.275, 9.359, 18.242], [6.197, 4.636, 16.114], [10.931, 9.46, 15.047], [2.462, 2.394, 23.966], [5.957, 7.642, 23.961], [11.104, 9.3, 18.452], [9.264, 7.385, 16.761], [7.704, 6.495, 23.528], [1.909, 0.732, 16.911], [7.702, 5.241, 21.944], [6.012, 8.158, 18.447], [9.458, 9.083, 22.435], [0.712, 1.244, 23.539], [2.539, 8.417, 16.614], [7.419, 6.71, 18.705], [9.46, 8.101, 18.728], [7.714, 2.716, 22.145], [9.453, 7.645, 23.96], [9.589, 6.51, 19.923], [4.319, 1.284, 17.723], [2.455, 9.083, 22.436], [4.205, 7.966, 22.149], [10.794, 2.559, 14.005], [5.045, 9.338, 15.365], [2.456, 5.203, 23.91], [9.461, 2.395, 23.966], [9.399, 9.368, 20.351], [0.705, 6.497, 23.533], [11.047, 1.844, 18.397], [8.459, 1.463, 12.002], [0.464, 2.516, 11.881], [9.804, 4.439, 14.48], [3.922, 3.379, 13.549], [8.095, 5.742, 14.665], [2.747, 3.143, 16.049], [0.449, 6.017, 14.872], [7.76, 9.345, 18.302], [0.95, 4.127, 18.118], [9.554, 1.288, 16.305], [2.41, 6.48, 20.062], [5.982, 4.478, 20.328], [0.923, 6.855, 18.04], [8.237, 10.436, 15.486], [9.233, 2.62, 17.96], [6.289, 5.059, 14.104], [6.462, 7.475, 16.536], [3.049, 0.975, 14.678], [0.671, 7.62, 16.01], [0.806, 0.902, 15.298], [5.791, 2.815, 17.405]]}, "run_times": ["melt and quench of 2 cells with the learned potential PET-MAD, 64 runs (166 atoms): 2,075 to 6,027 s each on 4 vCPUs (AMD EPYC, Intel Xeon).", "r²SCAN relaxation, 120 runs (166 atoms): 161 to 1,134 s each on 16 vCPUs (AMD EPYC, Intel Xeon).", "HSE06 single point, 3 runs (166 atoms): 475 to 554 s each on 16 vCPUs (AMD EPYC)."]}